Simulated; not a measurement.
{"formula": "Sc2Rh3Si", "space_group": "P6_3/mmc", "property": "orbital make-up of the electronic states", "method": {"name": "r²SCAN, with Löwdin's projections of the states", "program": "our DFT code", "known_error": "In our tests on 61 crystals, our DFT code and VASP agreed within 0.05 eV on a centre and 1 point on a share nine times in ten, but another choice of orbitals often changes a share by 10 to 60% of itself, and typically moves a centre by 0.1 eV, or by 0.3 for an early metal's d and 0.7 for a metal's p."}, "notes": ["Our DFT code projects the states on free atoms' orbitals, made orthogonal by Löwdin's method, and our own script averages over energy, so counts and shares are approximate.", "A shell's centre is the mean energy of the middle 80% of its filled states, over all its element's atoms, and its marks are the means around their 10% and 90% points. Its count includes its share of the bonds, so a formally empty shell has one too.", "Energies are from the Fermi level, and states are counted down to −12 eV, or −17 for Sc 3d and Si 3p. A shell may have gaps between its marks, so its centre is a mean and needn't be a level. Weight in a distant band can pull a mark far out, and the centre too.", "Densities of states are of both spins, and are converged to about 5%, except beside narrow peaks and in dips. Those at the Fermi level are averaged over about 0.1 eV, so beside a steep edge they take in its tail.", "The rest of the states lies in shells that aren't named, such as most elements' outer s, or in no orbital, as between the atoms. Most metals' empty p shells aren't projected on, so their neighbours' counts and shares take in part of that weight.", "The d shell of Sc is wide enough to take in part of the neighbours' states, so its weight in the filled states and at the Fermi level can be too high."], "structure": {"cell": {"a": 5.375, "c": 7.502}, "sites": [["Sc", "4f", "1/3", "2/3", 0.0584], ["Rh", "6h", 0.8314, 0.6628, 0.25], ["Si", "2a", 0, 0, 0]], "relaxed_in": "r²SCAN", "starting_structure": "a calculated one from the Alexandria database"}, "values": {"filled_shells": {"Sc 3d": {"electrons_per_atom": 1.8, "centre_eV": -2.26, "lower_mark_eV": -4.8, "upper_mark_eV": -0.5}, "Rh 4d": {"electrons_per_atom": 8.4, "centre_eV": -2.9, "lower_mark_eV": -4.9, "upper_mark_eV": -1.1}, "Si 3p": {"electrons_per_atom": 2.8, "centre_eV": -4.28, "lower_mark_eV": -5.9, "upper_mark_eV": -0.9}}, "states_at_the_fermi_level_per_eV_per_atom": 0.5, "mean_states_per_eV_per_atom_in_ranges_from_the_fermi_level": {"−1.5 to 0 eV": 0.81, "−0.3 to 0 eV": 0.44, "0 to 0.3 eV": 0.44, "0 to 1.5 eV": 0.66}, "shares_at_the_fermi_level_percent": {"Rh 4d": 42, "Sc 3d": 26, "Si 3p": 14, "the rest": 18}, "states_at_the_fermi_level_per_eV_per_atom_of_its_element": {"Sc 3d": 0.4, "Rh 4d": 0.42, "Si 3p": 0.43}}, "ground_state": {"method": "r²SCAN", "program": "our DFT code", "energy_above_hull_meV_per_atom": 50, "magnetic_order": "none"}, "notes_on_the_results": {"notes": ["Within 1.5 eV of the Fermi level the density of states, per eV and atom and averaged over about 0.1 eV, is highest (1.42) at −1.25 eV. Within 1.5 eV of the Fermi level it is lowest (0.29) at −0.35 eV."]}, "run_times": {"this_property": ["Our DFT code, r²SCAN single point with density of states (12 atoms, 320 k-points, 1,764-point k-mesh for the density of states): 16 s on 16 vCPUs (AMD EPYC)."]}}